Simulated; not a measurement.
{"material": "amorphous SiO₂/largely crystalline HfO₂ with an oxide layer of 50% Ca and 50% Sc", "family": "dipole layers between amorphous silica and largely crystalline hafnia", "design": {"dopant": "Sc", "codopant": "Ca", "share": 50}, "added_cations_1e14_per_cm2": {"Ca": 3.63, "Sc": 3.63}, "method": "Learned potentials made this structure. NEP89 quenched the two films, and PET-MAD relaxed them, and then, with every mass set to 25 u, melted the middle of the stack at 5000 K, held it at 3200 K for 4.5 ps, cooled it to 1400 K in 9 ps and then to 100 K, and relaxed it. r²SCAN at 500 eV (PAW, Γ point, dipole correction) then relaxed it for up to 12 steps, towards 0.12 eV/Å. Atoms tagged 0 stayed where the potentials put them, and those tagged 2 moved as one body. The undoped stacks' and crystalline oxides' values were calculated beforehand in the DFT code, with the same PAW files. A threshold shift is the vacuum step of a blank, which is the same stack with a layer of HfO₂, less this stack's.", "check_against_measurements": "This method missed its check: for six elements, differences between mean shifts were 0.32 V off, where 0.25 was allowed and predicting no change gives 0.44. That supports a large change's direction, and not its size. The other quantities are unchecked. No measured shift was compared for Ca. Measured with Sc alone, in other stacks: −0.05 V for a whole film of its oxide, with fixed charge taken out (Adachi et al., ECS Transactions 11(4), 157, 2007).", "limits": "There is no silicon channel, gate metal or fixed charge, and the layer was put at the interface by hand. The potentials have no explicit long-range electrostatics. PET-MAD's energies favour large dipoles more than r²SCAN's do, so it probably exaggerates differences between layers. The slab's free faces can set its gap. The melt's height is fixed by an assumed volume for each oxide, which the added thickness mostly repeats.", "note": "This is one small glass. Its step scatters from glass to glass by 0.6 to 1.2 V, depending on the layer, so only the mean of many is a prediction. A state's shares are as the DFT code divides it among the atoms, and another division would give other shares.", "zero_of_the_shifts": "The blank only adds HfO₂ to HfO₂, which should shift nothing, yet its vacuum step lies 0.26 ± 0.05 V from that of the stack with no layer, for an unknown cause. So the zero of these shifts is unsure by about that much, and those from the blank were mostly more negative than the measured ones.", "threshold_shift_of_all_cells_V": {"mean": -0.496, "standard_error": 0.076, "cells": 128, "mean_from_the_stack_with_no_layer": -0.231}, "r2SCAN": {"vacuum_step_hafnia_less_silica_eV": -1.499, "slab_gap_eV": 4.405, "highest_filled_state_shares": {"O": 0.95, "Si": 0.0, "Hf": 0.04, "Ca": 0.01, "Sc": 0.0}, "lowest_empty_state_shares": {"O": 0.4, "Si": 0.0, "Hf": 0.57, "Ca": 0.0, "Sc": 0.02}, "threshold_shift_V": -0.359, "largest_force_left_eV_per_angstrom": 0.645, "dopants": {"Ca": {"effective_coordination_number": 5.35, "oxygen_bond_angstrom": 2.333, "share_of_its_oxygens_on_Si": 0.41, "share_of_its_oxygens_on_Hf": 0.68}, "Sc": {"effective_coordination_number": 4.7, "oxygen_bond_angstrom": 2.089, "share_of_its_oxygens_on_Si": 0.47, "share_of_its_oxygens_on_Hf": 0.59}}, "Si_O_Si_bridges": 41, "oxygens_on_one_Si": 14, "O_O_bonds": 0}, "structure_from_the_learned_potentials": {"cell_angstrom": [10.5, 10.5, 29.0], "elements": "O O Si O Si O O O O O Si Si O O O O O O O Si O O Si O O O O O Si O O O O Si O Si O Si O O Si O O O Si O O O Si O Si Si Si Si Si O O O O O O O O O Si Si Si Si O Si O Si Hf O O O Hf Hf O O O O O O Hf Hf O O O O O O O O O O O O O O O Hf Hf O O Hf Hf O O Hf Hf O O O Hf O O Hf Hf Hf O Hf O O O O O Hf O O Hf Hf O Hf O O O O Hf Hf O O Hf Hf O Ca Sc O O Sc O O Ca Sc Sc O Ca O O O O Ca", "tags": "000100110111100000111011001101010000010101100100101111111100111110000000112212212121222121111221222222112111122221221122112121122211211112121112111111111111111111", "positions_angstrom": [[3.497, 2.172, 6.591], [4.709, 10.22, 8.918], [0.591, 2.062, 8.953], [7.404, 2.53, 9.744], [2.102, 1.363, 6.601], [1.678, 7.81, 5.493], [1.058, 2.009, 10.487], [4.064, 0.447, 11.709], [9.574, 1.588, 8.609], [8.788, 0.284, 10.67], [6.042, 3.381, 9.533], [8.892, 2.425, 13.546], [5.438, 3.787, 10.956], [1.025, 2.388, 5.936], [9.637, 4.157, 6.684], [4.038, 8.484, 6.145], [7.383, 0.137, 8.56], [5.687, 0.768, 6.751], [4.557, 8.49, 10.9], [4.615, 5.94, 14.55], [9.885, 6.22, 10.826], [10.448, 8.305, 9.226], [4.84, 10.079, 10.616], [4.342, 2.116, 15.088], [1.365, 6.654, 7.874], [8.922, 6.267, 8.305], [8.151, 8.159, 10.318], [2.258, 7.552, 10.142], [2.509, 8.99, 6.251], [1.439, 3.856, 12.319], [2.26, 10.498, 5.726], [5.829, 10.045, 14.247], [4.19, 7.248, 8.522], [8.236, 1.189, 9.428], [9.948, 6.637, 5.958], [6.011, 10.142, 7.892], [7.526, 5.428, 6.264], [3.891, 7.313, 10.104], [5.747, 3.474, 6.666], [0.204, 9.936, 14.627], [4.978, 2.168, 7.206], [8.009, 9.63, 15.434], [9.736, 2.301, 12.191], [4.911, 2.234, 8.849], [9.001, 5.64, 6.813], [8.042, 9.286, 12.772], [5.216, 6.1, 6.626], [1.629, 1.094, 8.15], [0.875, 2.409, 12.063], [0.963, 3.523, 8.313], [7.436, 10.213, 14.004], [9.308, 7.172, 9.664], [2.869, 8.103, 15.426], [5.342, 5.24, 11.721], [7.873, 9.527, 11.155], [4.043, 5.901, 10.856], [5.866, 6.896, 14.896], [4.744, 5.007, 13.217], [6.573, 4.87, 8.719], [2.074, 9.091, 7.804], [4.032, 8.103, 16.58], [6.41, 10.166, 10.972], [1.526, 1.331, 13.188], [1.63, 1.414, 15.897], [0.793, 0.906, 14.619], [6.244, 4.941, 7.112], [4.938, 7.596, 7.154], [1.471, 7.997, 8.799], [6.199, 8.6, 7.426], [1.042, 6.544, 6.275], [1.518, 5.007, 5.991], [0.704, 3.779, 6.711], [9.777, 8.974, 19.32], [6.584, 4.897, 17.803], [6.345, 6.381, 21.692], [9.845, 3.858, 21.502], [6.312, 3.598, 19.373], [8.094, 5.266, 21.984], [8.09, 9.145, 23.437], [8.078, 7.696, 19.722], [6.345, 3.857, 21.5], [0.969, 4.998, 19.67], [2.844, 6.381, 21.693], [1.011, 10.175, 19.815], [4.594, 5.267, 21.984], [1.093, 0.018, 21.969], [8.098, 6.706, 23.504], [8.06, 2.525, 19.382], [9.844, 1.138, 21.684], [3.006, 9.493, 14.597], [5.99, 10.15, 17.669], [10.1, 10.12, 17.614], [8.137, 5.008, 19.893], [4.592, 9.146, 23.441], [4.594, 6.706, 23.507], [9.615, 4.942, 17.713], [6.341, 9.109, 21.488], [4.592, 3.892, 23.453], [9.844, 6.384, 21.682], [4.592, 1.45, 23.498], [9.844, 9.112, 21.486], [6.345, 7.856, 23.074], [1.002, 6.06, 17.717], [1.088, 2.406, 19.575], [2.844, 9.107, 21.487], [8.049, 6.279, 18.3], [9.811, 3.523, 19.389], [7.818, 2.834, 16.098], [8.144, 10.188, 19.676], [1.093, 5.266, 21.982], [9.844, 7.854, 23.069], [1.095, 3.892, 23.454], [1.094, 1.45, 23.5], [7.714, 1.305, 13.642], [2.844, 7.855, 23.075], [2.843, 1.133, 21.682], [9.677, 7.507, 17.705], [4.503, 1.016, 18.298], [9.844, 2.6, 23.082], [6.344, 2.599, 23.08], [4.585, 4.938, 19.823], [1.132, 1.021, 18.049], [8.093, 3.892, 23.456], [9.293, 7.02, 14.878], [2.842, 3.857, 21.498], [2.837, 10.312, 17.978], [2.739, 5.045, 17.792], [4.592, 0.017, 21.968], [1.089, 6.705, 23.504], [6.344, 1.134, 21.686], [9.628, 3.69, 16.003], [2.868, 3.742, 19.413], [8.094, 1.45, 23.502], [2.906, 8.866, 19.414], [10.087, 2.397, 17.539], [2.928, 2.416, 17.772], [1.446, 7.6, 18.978], [1.092, 9.145, 23.44], [9.907, 8.529, 15.819], [8.094, 0.02, 21.969], [6.668, 7.631, 17.61], [4.663, 10.278, 19.894], [6.347, 8.898, 19.32], [2.844, 2.599, 23.078], [6.677, 6.042, 11.745], [1.442, 5.296, 10.759], [5.942, 8.631, 15.976], [5.865, 2.362, 17.661], [1.415, 7.712, 16.15], [2.76, 3.403, 16.003], [4.592, 7.812, 19.398], [8.699, 3.976, 13.963], [8.03, 1.042, 17.601], [5.91, 3.226, 15.903], [4.019, 0.487, 13.771], [1.016, 4.475, 15.955], [8.529, 6.168, 12.916], [3.23, 6.802, 14.464], [4.467, 4.777, 15.736], [10.001, 1.979, 14.723], [4.538, 2.43, 19.754], [4.712, 6.201, 17.799]]}, "structure_after_r2SCAN": {"cell_angstrom": [10.5, 10.5, 29.0], "elements": "O O Si O Si O O O O O Si Si O O O O O O O Si O O Si O O O O O Si O O O O Si O Si O Si O O Si O O O Si O O O Si O Si Si Si Si Si O O O O O O O O O Si Si Si Si O Si O Si Hf O O O Hf Hf O O O O O O Hf Hf O O O O O O O O O O O O O O O Hf Hf O O Hf Hf O O Hf Hf O O O Hf O O Hf Hf Hf O Hf O O O O O Hf O O Hf Hf O Hf O O O O Hf Hf O O Hf Hf O Ca Sc O O Sc O O Ca Sc Sc O Ca O O O O Ca", "tags": "000100110111100000111011001101010000010101100100101111111100111110000000112212212121222121111221222222112111122221221122112121122211211112121112111111111111111111", "positions_angstrom": [[3.497, 2.172, 6.591], [4.709, 10.22, 8.918], [0.591, 2.062, 8.953], [7.403, 2.528, 9.749], [2.102, 1.363, 6.601], [1.678, 7.81, 5.493], [1.093, 2.035, 10.462], [3.901, 0.398, 11.568], [9.574, 1.588, 8.609], [8.769, 0.242, 10.656], [6.043, 3.369, 9.501], [8.628, 2.433, 13.187], [5.409, 3.752, 10.913], [1.025, 2.388, 5.936], [9.637, 4.157, 6.684], [4.038, 8.484, 6.145], [7.383, 0.137, 8.56], [5.687, 0.768, 6.751], [4.613, 8.436, 10.87], [4.247, 5.965, 14.266], [9.88, 6.319, 10.902], [10.448, 8.305, 9.226], [4.795, 10.042, 10.571], [3.929, 2.191, 14.862], [1.365, 6.654, 7.874], [8.922, 6.267, 8.305], [8.101, 8.142, 10.25], [2.244, 7.65, 10.171], [2.509, 8.99, 6.251], [1.31, 3.905, 12.414], [2.26, 10.498, 5.726], [5.504, 10.134, 13.983], [4.19, 7.248, 8.522], [8.236, 1.189, 9.428], [9.948, 6.637, 5.958], [6.011, 10.142, 7.892], [7.526, 5.428, 6.264], [3.846, 7.298, 10.084], [5.747, 3.474, 6.666], [-0.173, 9.903, 14.282], [4.978, 2.168, 7.206], [7.654, 9.739, 15.216], [9.597, 2.42, 11.915], [4.911, 2.234, 8.849], [9.001, 5.64, 6.813], [7.826, 9.22, 12.684], [5.216, 6.1, 6.626], [1.629, 1.094, 8.15], [0.746, 2.514, 11.954], [0.963, 3.523, 8.313], [7.118, 10.264, 13.754], [9.322, 7.176, 9.655], [2.44, 8.092, 15.029], [5.194, 5.206, 11.601], [7.794, 9.511, 11.067], [3.878, 5.859, 10.796], [5.46, 6.962, 14.554], [4.536, 4.923, 13.059], [6.573, 4.87, 8.719], [2.074, 9.091, 7.804], [3.582, 8.035, 16.176], [6.356, 10.231, 10.926], [1.288, 1.325, 13.019], [1.224, 1.356, 15.648], [0.435, 0.863, 14.347], [6.244, 4.941, 7.112], [4.938, 7.596, 7.154], [1.471, 7.997, 8.799], [6.199, 8.6, 7.426], [1.042, 6.544, 6.275], [1.518, 5.007, 5.991], [0.704, 3.779, 6.711], [9.261, 9.006, 18.978], [6.114, 4.89, 17.398], [5.867, 6.371, 21.32], [9.367, 3.848, 21.13], [5.855, 3.601, 19.012], [7.617, 5.256, 21.612], [7.613, 9.135, 23.066], [7.594, 7.7, 19.359], [5.867, 3.846, 21.129], [0.482, 5.001, 19.288], [2.367, 6.37, 21.322], [0.55, 10.127, 19.45], [4.116, 5.256, 21.612], [0.615, 0.008, 21.598], [7.62, 6.696, 23.132], [7.602, 2.535, 19.013], [9.366, 1.127, 21.312], [2.621, 9.482, 14.237], [5.501, 10.146, 17.284], [9.65, 10.115, 17.262], [7.646, 5.021, 19.51], [4.114, 9.136, 23.07], [4.117, 6.695, 23.136], [9.136, 4.939, 17.336], [5.864, 9.099, 21.117], [4.115, 3.882, 23.082], [9.367, 6.373, 21.31], [4.114, 1.44, 23.127], [9.367, 9.102, 21.115], [5.867, 7.845, 22.703], [0.552, 6.014, 17.356], [0.621, 2.397, 19.246], [2.367, 9.096, 21.116], [7.593, 6.294, 17.92], [9.346, 3.519, 19.019], [7.383, 2.867, 15.713], [7.662, 10.21, 19.299], [0.616, 5.256, 21.611], [9.367, 7.844, 22.698], [0.617, 3.882, 23.083], [0.616, 1.439, 23.129], [7.46, 1.3, 13.25], [2.367, 7.845, 22.703], [2.366, 1.123, 21.311], [9.288, 7.512, 17.437], [4.043, 1.028, 17.923], [9.367, 2.589, 22.71], [5.866, 2.589, 22.709], [4.121, 4.938, 19.456], [0.681, 1.014, 17.723], [7.615, 3.882, 23.085], [8.817, 6.981, 14.745], [2.365, 3.846, 21.127], [2.39, 10.307, 17.618], [2.282, 4.98, 17.425], [4.115, 0.007, 21.597], [0.612, 6.695, 23.133], [5.866, 1.123, 21.314], [9.198, 3.694, 15.654], [2.412, 3.72, 19.061], [7.616, 1.44, 23.131], [2.462, 8.88, 19.056], [9.644, 2.394, 17.189], [2.468, 2.405, 17.448], [1.189, 7.524, 18.494], [0.615, 9.135, 23.069], [9.491, 8.554, 15.541], [7.616, 0.01, 21.597], [6.209, 7.644, 17.246], [4.209, 10.295, 19.518], [5.87, 8.905, 18.953], [2.366, 2.589, 22.707], [6.452, 6.122, 11.59], [1.477, 5.856, 11.681], [5.493, 8.672, 15.644], [5.443, 2.359, 17.325], [0.981, 7.692, 15.688], [2.33, 3.423, 15.685], [4.154, 7.825, 19.051], [8.403, 3.974, 13.626], [7.567, 1.052, 17.206], [5.507, 3.352, 15.64], [3.641, 0.559, 13.539], [0.577, 4.503, 15.59], [8.293, 6.225, 12.698], [2.825, 6.792, 13.974], [3.974, 4.875, 15.467], [9.659, 1.956, 14.415], [4.083, 2.428, 19.402], [4.218, 6.209, 17.499]]}, "run_times": ["melt and quench of 2 cells with the learned potential PET-MAD, 64 runs (162 atoms): 2,606 to 8,072 s each on 4 vCPUs (AMD EPYC, Intel Xeon).", "r²SCAN relaxation, 128 runs (162 atoms): 84 to 991 s each on 16 vCPUs (AMD EPYC, Intel Xeon).", "HSE06 single point, 4 runs (162 atoms): 425 to 813 s each on 16 vCPUs (AMD EPYC, Intel Xeon)."]}